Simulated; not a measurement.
{"formula": "W2MoSe4S2", "space_group": "P3m1", "property": "barrier to an ion's migration", "of": {"ion": "S", "charge": -2, "mechanism": "vacancy", "path": "the easiest"}, "method": {"name": "a search for hops in the learned potential PET-MAD, which gave no path to be calculated in r²SCAN+rVV10", "program": "UPET 0.3.1 and ASE 3.30", "known_error": "For doubly charged ions in crystals without moments we have compared only four barriers with measurements, which plain r²SCAN missed by 0.1 to 0.3 eV, three of them too low."}, "notes": ["Within one search, any second potential only recalculates the energies, with no atom moved, and its figures aren't given here.", "The values leave out spin–orbit coupling.", "The remaining notes are on the crystal's structure and ground state.", "With spin–orbit coupling a gap in r²SCAN+rVV10 is usually too narrow, so it needn't be nearer the real one than the gap without."], "caution": "The crystal's structure or ground state is in some doubt; see the notes after the results.", "values": {"barrier_eV": null}, "structure": {"cell": {"a": 3.254, "c": 19.983}, "sites": [["W", "1a", 0, 0, 0], ["W", "1a", 0, 0, 0.3498], ["Mo", "1b", "1/3", "2/3", 0.6695], ["Se", "1a", 0, 0, 0.5856], ["Se", "1a", 0, 0, 0.7533], ["Se", "1b", "1/3", "2/3", 0.0842], ["Se", "1b", "1/3", "2/3", 0.9158], ["S", "1b", "1/3", "2/3", 0.273], ["S", "1b", "1/3", "2/3", 0.4266]], "relaxed_in": "r²SCAN+rVV10", "starting_structure": "a calculated one from the Alexandria database"}, "ground_state": {"method": "r²SCAN+rVV10", "program": "dft", "energy_above_hull_meV_per_atom": 21, "magnetic_order": "none"}, "notes_on_the_results": {"notes": ["No barrier is given, since the perfect crystal is unstable in the learned potential PET-MAD: relaxed from small random shifts, its atoms end up to 1.3 Å from their sites, and its energy falls by 8 meV per atom, which is too far for the search to follow hops between those sites. That rests on structures that the potential relaxed and DFT didn't.", "The remaining notes are on the crystal's structure and ground state.", "At its size, the gap in r²SCAN+rVV10 is typically 20 to 40% too narrow, by our tests, and can be under half the real one."]}, "run_times": {"this_property": ["The learned potential PET-MAD, relaxations and nudged elastic bands for a vacancy's hops, unfinished (80 atoms): 31 s on 16 vCPUs (AMD EPYC)."]}}